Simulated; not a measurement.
{"material": "amorphous Ge₃₄As₁₅Se₅₁", "nominal_atomic_percent": {"As": 15.0, "Ge": 34.0, "Se": 51.0}, "how_its_cells_were_made": "A learned potential (a NEP) cooled 6 melts of about 100 atoms (starting temperature 1200 K) at 0.7 K/ps, under 0.3 GPa, and another, PET-MAD, annealed them. VASP, in r²SCAN+rVV10 without spin, then relaxed each glass's atoms and volume at 0 K. The melts were cooled under a load, which was chosen to bring six trial glasses near their measured densities. So fast a quench leaves more disorder than a real glass has, and the composition may really crystallise or unmix.", "cell": "Number 1 of 6. One cell's values scatter about the glass's.", "atoms_in_the_cell": {"As": 14, "Ge": 33, "Se": 49}, "structure": {"method": "A learned potential's quench, last relaxed in r²SCAN+rVV10 by our DFT code.", "cubic_cell_side_angstrom": 13.941, "positions_angstrom": {"As": [[3.15, 6.55, 3.59], [8.75, 2.98, 7.23], [3.73, 1.04, 10.46], [2.54, 8.73, 4.63], [0.8, 0.57, 12.84], [7.67, 5.88, 8.73], [3.82, 10.74, 3.98], [13.02, 3.54, 1.16], [9.62, 4.36, 9.13], [6.9, 2.7, 10.44], [6.59, 4.27, 7.16], [4.11, 11.17, 13.78], [9.33, 9.09, 6.26], [8.37, 1.33, 8.96]], "Ge": [[4.95, 6.25, 12.69], [12.85, 13.08, 3.75], [1.77, 0.86, 2.33], [6.63, 10.48, 8.44], [4.96, 9.1, 0.92], [2.58, 5.9, 9.58], [12.22, 10.53, 10.3], [9.74, 10.47, 10.7], [1.52, 8.25, 9.86], [12.37, 11.42, 6.64], [7.91, 3.45, 0.48], [6.63, 0.12, 7.77], [9.74, 7.86, 4.17], [8.82, 12.11, 13.31], [3.76, 1.0, 5.71], [2.62, 11.04, 1.78], [13.82, 2.01, 10.99], [11.16, 8.84, 1.05], [3.47, 8.53, 6.86], [13.93, 8.83, 12.87], [10.88, 1.88, 12.73], [9.23, 6.69, 7.03], [1.1, 3.87, 8.06], [12.66, 5.74, 3.43], [3.01, 7.65, 1.42], [11.26, 12.42, 13.91], [11.87, 4.12, 13.0], [4.72, 3.83, 1.92], [4.51, 13.37, 8.79], [9.77, 11.28, 3.92], [9.24, 5.54, 1.17], [7.25, 11.51, 1.47], [1.62, 3.85, 4.06]], "Se": [[10.88, 12.97, 5.62], [5.7, 4.04, 13.36], [8.88, 8.7, 2.14], [11.56, 9.22, 7.09], [3.88, 0.62, 3.35], [8.29, 12.98, 3.1], [13.53, 4.37, 11.31], [5.87, 8.82, 6.9], [2.86, 3.21, 6.26], [0.89, 12.67, 1.68], [5.36, 12.95, 0.83], [7.79, 12.06, 7.14], [0.12, 5.7, 1.54], [10.48, 6.0, 13.02], [13.73, 4.98, 5.36], [9.0, 5.7, 4.8], [0.95, 1.61, 8.91], [11.89, 0.72, 0.67], [2.14, 9.39, 11.85], [2.05, 2.13, 0.28], [8.87, 12.63, 10.89], [11.7, 0.93, 10.72], [13.14, 11.35, 12.43], [5.87, 0.8, 11.56], [0.2, 1.69, 3.85], [11.02, 4.12, 2.52], [9.44, 9.68, 12.94], [12.11, 8.03, 3.7], [11.19, 5.88, 8.1], [8.2, 9.05, 9.58], [8.56, 1.55, 12.96], [1.08, 9.18, 1.46], [5.19, 3.19, 8.79], [6.14, 1.16, 5.69], [13.01, 8.25, 10.16], [4.95, 11.29, 9.88], [11.67, 11.18, 2.04], [1.91, 9.81, 8.07], [5.42, 5.88, 3.23], [0.18, 11.44, 5.07], [4.79, 6.67, 10.39], [2.46, 13.3, 11.6], [3.29, 6.22, 7.27], [2.79, 6.01, 13.67], [13.15, 12.13, 8.79], [2.97, 13.09, 6.95], [6.81, 2.49, 2.31], [5.83, 9.74, 3.1], [6.47, 7.86, 13.54]]}}, "density": {"method": "The volume that VASP's r²SCAN+rVV10 gave after the learned potential's quench.", "known_error": "It was about 4% under the measured density in 32 chalcogenide glasses and films.", "g_per_cm3": 4.48}, "thermal_conductivity": {"method": "Calculated by the harmonic theory of Allen and Feldman, in r²SCAN+rVV10 without spin, by our plane-wave PAW DFT code. That relaxed the cell's atoms again at its volume, to 0.003 eV/Å, and found its force constants by perturbation theory, at 300 eV and Γ. They were interpolated to 4×4×4 wavevectors, with the long-ranged forces of the Born charges. A mode's diffusivity sums its couplings to the others by the heat flux, and we gave that sum's delta function a Gaussian's standard deviation of 0.43 meV, which is four spacings of the lower half of the modes. The modes have Bose–Einstein statistics, and the structure is frozen at every temperature. Anharmonicity, the long free paths of sound waves, any electrons' heat and a film's interfaces are left out.", "known_error": "It usually reads low, and it failed its check on changes. For about 35 chalcogenide glasses and films at room temperature, it gave a median of about 0.75 of the measured value, and 0.6 to 1.15 for eight in ten. Most bulk selenides read about 0.7, as did Ge₂Sb₂Te₅, the best-measured film, while one laboratory's films and two Te-rich glasses mostly read high. It followed the changes among bulk Ge–Ga–Se glasses, but among like tellurides it did worse than assuming none. Other temperatures are unchecked, and many such glasses soften or crystallise below 600 K.", "at_300_k_w_per_m_k": 0.168, "along_x_y_and_z_at_300_k_w_per_m_k": [0.17, 0.153, 0.182], "by_temperature_w_per_m_k": {"100 K": 0.149, "150 K": 0.16, "200 K": 0.164, "250 K": 0.167, "300 K": 0.168, "400 K": 0.17, "500 K": 0.17, "600 K": 0.171}}, "dielectric_response": {"method": "Perturbation theory in r²SCAN+rVV10 by our DFT code, on one shifted k-point, with the ions' part from the harmonic modes at Γ. One soft mode can dominate that part in a cell.", "known_error": "These weren't checked against measurements, and defect levels in a quenched cell's gap can inflate them. In 99 chalcogenide cells the electronic constant was a median 6% above that of a method in VASP, and the static one 9%. In this cell, the program warned that the k-points may be too few for this response.", "electronic_dielectric_constant": 9.01, "static_dielectric_constant": 14.5, "mean_born_charges_e": {"As": 0.53, "Ge": 2.22, "Se": -1.65}}, "run_times": ["r²SCAN+rVV10 relaxation, perturbation theory with a field and Allen–Feldman sums in our DFT code (96 atoms): 848 s on 16 vCPUs (AMD EPYC)."]}